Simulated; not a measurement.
{"formula": "Y2Mo4O15", "space_group": "P2_1/c", "property": "point defect", "of": {"defect": "C on O's site", "site": ["O", "4e", 0.2557, 0.6352, 0.3843]}, "method": {"name": "HSE06 supercell at one k-point, with the atoms held where r²SCAN left them after a search in PBEsol, and corrected for its size", "program": "VASP 6.6.1, with our DFT code for the band gap and the permittivities, and pydefect 0.10.1 for the correction"}, "notes": ["The remaining notes are on the crystal's structure and ground state.", "In a wide-gap oxide of Ti, V, Nb, Ta, Mo or W, the gap in r²SCAN is typically 0 to 15% below the measured edge of absorption, by our tests."], "caution": "Some of these results are doubtful; see the notes after them.", "values": {"host_band_gap_eV": 4.8, "stable_charges": [4, 3, 2, 1, 0, -2], "further_charges_may_be_stable": true, "transition_levels": [{"charges": "+4/+3", "above_valence_band_eV": 2.13, "below_conduction_band_eV": 2.67}, {"charges": "+3/+2", "above_valence_band_eV": 2.4, "below_conduction_band_eV": 2.4}, {"charges": "+2/+1", "above_valence_band_eV": 3.0, "below_conduction_band_eV": 1.8}, {"charges": "+1/0", "above_valence_band_eV": 3.31, "below_conduction_band_eV": 1.49}, {"charges": "0/-2", "above_valence_band_eV": 4.12, "below_conduction_band_eV": 0.68}]}, "structure": {"cell": {"a": 6.818, "b": 9.605, "c": 10.587, "beta": 105.27}, "sites": [["Y", "4e", 0.2892, 0.0231, 0.7246], ["Mo", "4e", 0.1196, 0.0962, 0.1551], ["Mo", "4e", 0.4195, 0.7435, 0.9893], ["O", "2a", 0, 0, 0], ["O", "4e", 0.0523, 0.0292, 0.2914], ["O", "4e", 0.1108, 0.2227, 0.6461], ["O", "4e", 0.2557, 0.6352, 0.3843], ["O", "4e", 0.2814, 0.6529, 0.0821], ["O", "4e", 0.3767, 0.0567, 0.1812], ["O", "4e", 0.3802, 0.168, 0.9006], ["O", "4e", 0.4791, 0.1266, 0.6039]], "relaxed_in": "r²SCAN", "starting_structure": "a measured one from the Crystallography Open Database"}, "ground_state": {"method": "r²SCAN", "program": "our DFT code", "energy_above_hull_meV_per_atom": 0, "magnetic_order": "none"}, "notes_on_the_results": {"notes": ["Charges from +4 to −2 were calculated, in a supercell of 84 atoms whose images lie 11.0 Å apart. There, at one mean-value k-point, away from Γ, VASP relaxed 25 defect structures with PBEsol, and then, with r²SCAN, the best at each charge that the defect held. A relaxation stops, often at its first step in the second functional, once it is predicted to gain under 4 meV more in the first or 8 meV in the second, and that gain is counted. One that runs out of steps may have up to 50 meV left. The size correction (after Kumagai and Oba) uses a static permittivity of 8.0 to 9.1 by axis. Of three sites it is on the one that is lowest at a charge of −2, by 0.84 and 0.93 eV in PBEsol. Its other charges were started only there, and on another site its levels may differ. Of the eight sites that O has, only three were calculated.", "VASP then ran HSE06 on seven of the defect's structures and on the perfect cell, with the atoms held. Those are the states that were stable in r²SCAN or might become so, and the hybrid hasn't tested any other charge. The valence-band top is the perfect cell's highest level, moved by r²SCAN's step from its k-point to the true top, and the gap of 4.8 eV is HSE06's by our DFT code.", "As the Fermi level rises through the gap, the defect's charge goes from +4 to +3, then +2, then +1, then 0, then −2. (+4/+3) lies 2.13 eV above the valence-band top and 2.67 eV below the conduction-band bottom. (+3/+2) lies 2.40 eV above the valence-band top and 2.40 eV below the conduction-band bottom. (+2/+1) lies 3.00 eV above the valence-band top and 1.80 eV below the conduction-band bottom. (+1/0) lies 3.31 eV above the valence-band top and 1.49 eV below the conduction-band bottom. (0/−2) lies 4.12 eV above the valence-band top and 0.68 eV below the conduction-band bottom. It takes more than one electron at once, but there the charge −1 lies 0.04 eV higher, so near that a negative U isn't shown.", "Counting from the valence-band top, the study from r²SCAN's energies, in the same gap, has (+4/+2) at 2.23 eV; (+2/+1) at 2.83 eV; (+1/0) at 3.22 eV; (0/−1) at 3.92 eV; (−1/−2) at 4.02 eV.", "At a charge of −2, it has 2 Mo at 1.84 to 2.04 Å and 1 Y at 2.41 Å, where O had 1 Mo at 1.79 Å and 1 Y at 2.33 Å, and lies 0.3 Å off the site. At a charge of 0, it has 1 O at 1.39 Å and 1 Mo at 1.97 Å, where O had 1 Mo at 1.79 Å and 1 Y at 2.33 Å (of which 1 Y is now 3.15 Å away), and lies 1.1 Å off the site, and 3 O atoms have moved 0.6 to 0.8 Å off their sites. At a charge of +1, with one unpaired electron and 56% of the atoms' spin on one C and one O, it has 1 O at 1.32 Å, where O had 1 Mo at 1.79 Å and 1 Y at 2.33 Å (of which 1 Y is now 3.38 Å away and 1 Mo is now 2.04 Å away), and lies 1.1 Å off the site. At a charge of +2, it has 2 O at 1.36 to 1.41 Å, where O had 1 Mo at 1.79 Å and 1 Y at 2.33 Å (of which 1 Y is now 3.75 Å away and 1 Mo is now 2.21 Å away), and lies 1.5 Å off the site, and one Mo atom has moved 0.9 Å off its site. At a charge of +3, with one unpaired electron and 90% of the atoms' spin on one Mo, it has 2 O at 1.26 to 1.30 Å, where O had 1 Mo at 1.79 Å and 1 Y at 2.33 Å (of which 1 Y is now 3.73 Å away and 1 Mo is now 2.21 Å away), and lies 1.4 Å off the site, and one Mo atom has moved 1.1 Å off its site.", "At a charge of +4, HSE06 leaves a force of 1.0 eV/Å, net of any in the perfect cell, on an atom, so that state might gain up to some tenths of an eV by relaxing.", "No charge more positive than +4 was calculated, though it may reach one, so a level may be missing. Only the nearest neighbours are listed, so longer bonds may be left out.", "In the study in r²SCAN, the last electron at a charge of −2 is bound hardly more deeply, if at all, than one that traps itself in the perfect crystal, which gains 0.68 eV with its self-interaction avoided. So it may belong or pass to the host, and that charge may not be stable. In such a compound of Mo, HSE06's gap may be too wide as well as too narrow, and the levels' depths err with it."], "on_the_method": {"known_error": "Only two deep acceptors' levels were checked, which were 0.06 and 0.13 eV deeper than measured."}}, "run_times": {"this_property": ["Our DFT code, r²SCAN single point (42 atoms, 20 k-points): 65 s on 4 vCPUs (Intel Xeon Platinum 8259CL).", "Our DFT code, HSE06 single point with band energies (42 atoms, 12 k-points, bands at 2 k-points): 2.4 min on 32 vCPUs (AMD EPYC).", "Our DFT code, r²SCAN single point with band energies (42 atoms, 36 k-points, bands at 4 k-points): 15 s on 16 vCPUs (AMD EPYC).", "Our DFT code, r²SCAN DFPT Γ-point phonons, permittivity and Born charges with their ground state (42 atoms, 20 k-points, further k-points of its own for the field's response): 2.8 min on 16 vCPUs (AMD EPYC).", "pydefect, finite-size charge corrections, 33 runs: 2 to 4 s each on 4 vCPUs, summing to 81 s.", "Its runs, timed or not, include those on the perfect crystal, and the semilocal search for the defect's structures."]}}